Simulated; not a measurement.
{"formula": "Tl4TiSe4", "space_group": "P2_1/c", "property": "band gap", "method": {"name": "HSE06, without phonons or spin–orbit coupling, but for the values that name the coupling", "program": "dft", "known_error": "In our tests on 56 compounds of Tl, Pb or Bi, HSE06 without spin–orbit coupling missed the measured gap by 0.5 eV on average, and was usually too wide."}, "notes": ["HSE06's band edges were sought on its k-mesh, at points where the ground state's bands lie at or near their edges, and where its own levels pointed to a narrower gap. So a place that symmetry doesn't fix is usually taken from those bands, and is only rough.", "The change that spin–orbit coupling makes to the gap is from HSE06 made self-consistent with it.", "HSE06's band edges weren't searched for again with the coupling, so its gap with that may really be narrower.", "In our tests on 16 gaps under 4 eV, HSE06 with the coupling was 0.2 eV narrower than measured on average, and it can be 1 eV narrower in an ionic crystal.", "Coordinates of k are in the reciprocal axes of the conventional cell."], "caution": "The crystal's structure or ground state is in some doubt; see the notes after the results.", "structure": {"cell": {"a": 8.515, "b": 8.39, "c": 15.696, "beta": 103.61}, "sites": [["Tl", "4e", 0.0332, -0.0032, 0.1252], ["Tl", "4e", 0.194, 0.6072, 0.13], ["Tl", "4e", 0.3913, 0.2058, 0.861], ["Tl", "4e", 0.4012, 0.1759, 0.1112], ["Ti", "4e", 0.2066, 0.6114, 0.8776], ["Se", "4e", 0.0511, 0.1761, 0.7159], ["Se", "4e", 0.1751, 0.1172, 0.4638], ["Se", "4e", 0.296, 0.6612, 0.4662], ["Se", "4e", 0.3969, 0.5524, 0.7924]], "relaxed_in": "r²SCAN+rVV10", "starting_structure": "a calculated one from the Materials Project"}, "values": {"band_gap_eV": 2.63, "gap_type": "indirect", "valence_top_at": "near k = (0.17, 0.11, 0.17)", "conduction_bottom_at": "near k = (0, 0.33, 0)", "least_direct_gap_eV": 2.66, "least_direct_gap_at": "near k = (0.21, 0.17, 0.25)", "band_gap_with_spin_orbit_eV": 2.36, "least_direct_gap_with_spin_orbit_eV": 2.46}, "ground_state": {"method": "r²SCAN+rVV10", "program": "dft", "energy_above_hull_meV_per_atom": 0, "band_gap_eV": 2.19, "band_gap_with_spin_orbit_eV": 2.02, "magnetic_order": "none"}, "notes_on_the_results": {"notes": ["At their nearest, the two edges' k-points lie 0.23 Å⁻¹ apart.", "The remaining notes are on the crystal's structure and ground state.", "The ground state's band edges weren't searched for again with spin–orbit coupling, so its gap with that may be too wide."]}, "run_times": {"this_property": ["HSE06 single point with band energies, 2 runs (36 atoms): 52 s (4 k-points, bands at 3 k-points) and 76 s (9 k-points, bands at 10 k-points) on 32 vCPUs.", "HSE06+SOC single point with band energies (36 atoms, 4 k-points, bands at 3 k-points): 7.8 min on 32 vCPUs (Intel Xeon).", "Together these used 5.3 vCPU-hours."]}}